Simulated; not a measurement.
{"formula": "Tl6MnI8", "space_group": "P-31m", "property": "relaxed structure and formation energy", "method": {"name": "r²SCAN+U+rVV10 (U = 1.7 eV on Mn)", "program": "our DFT code", "known_error": "On oxides and halides with a U in our tests, it missed measured formation enthalpies by 0.03 eV per atom and volumes by 2% on average. Its competing phases and elements may have used any of our builds. Put on one zero, their energies agreed within 0.13 meV per atom in nine of ten, but about one magnetic run in fifty ended in another state."}, "notes": ["A learned potential took the relaxation's first steps, and DFT finished it. No distortion of lower symmetry was looked for, except any that an order of spins or orbitals brings, so the crystal may be unstable against one.", "The values with spin–orbit coupling rest on a further run, with no atom moved and the spins started along c. All the others leave it out. In our tests on six compounds, our DFT code and VASP differed by 0.01 eV per atom on average in the coupling's effect on the formation energy.", "The hull is built from a list of measured and predicted phases of these elements, in the same method. Most of those were relaxed by a learned potential and then loosely by DFT, which in a few left the potential's cell as it was.", "The energies of the metals with a U, and of O₂, F₂ and Cl₂, each have a shift that is fitted to measured formation enthalpies.", "A label such as I1 counts that element's sites, in the structure's order.", "The formation energy is relative to hcp Tl, Mn's fitted energy and solid I₂.", "Our list of phases has no other structure of this formula, so none was compared.", "In our tests on five chlorides and bromides, the gap in r²SCAN with a U was up to 1.5 eV too narrow.", "With spin–orbit coupling a gap in r²SCAN+U+rVV10 is usually too narrow, so it needn't be nearer the real one than the gap without.", "r²SCAN+U+rVV10 can choose the wrong magnetic order, or give one to a crystal that really has none."], "caution": "Some of these results are doubtful; see the notes after them.", "values": {"formation_energy_eV_per_atom": -0.704, "energy_above_hull_meV_per_atom": 52, "band_gap_eV": 2.41, "gap_is_direct": false, "least_direct_gap_eV": 2.55, "density_g_per_cm3": 6.42, "volume_Å3_per_atom": 39.59, "magnetic_order": "ferromagnetic", "kind_of_order_is_decided_in_this_method": false, "net_moment_μB_per_formula_unit": 5.0, "formation_energy_with_spin_orbit_eV_per_atom": -0.632, "band_gap_with_spin_orbit_eV": 2.14, "dimensions_of_bonding": 3, "is_polar": false, "nearest_neighbours_Å": {"Mn–I": 2.95, "Tl–I": 3.41}, "neighbours": {"Tl": "7 I at 3.41 to 3.80 Å", "Mn": "6 I at 2.95 Å [MnI₆ octahedron, angles 86 to 94°]", "I1": "6 Tl at 3.52 Å", "I2": "1 Mn at 2.95 Å and 5 Tl at 3.41 to 3.80 Å"}, "shortest_distances_of_other_pairs_Å": {"Tl–Tl": 3.91}, "lowest_mixture_of_other_formulas": [{"formula": "Tl4MnI6", "space_group": "P4/mnc", "share_of_atoms": 0.733, "formation_energy_eV_per_atom": -0.768, "structure_is_by_analogy": true}, {"formula": "TlI", "space_group": "Cmcm", "share_of_atoms": 0.267, "formation_energy_eV_per_atom": -0.724, "structure_is_from": "the Materials Project"}], "energy_above_that_mixture_meV_per_atom": 52}, "structure": {"cell": {"a": 10.159, "c": 6.644}, "sites": [["Tl", "6k", 0.3816, 0, 0.2682], ["Mn", "1a", 0, 0, 0], ["I", "2d", "1/3", "2/3", 0.5], ["I", "6k", 0.2445, 0, 0.7617]], "relaxed_in": "r²SCAN+U+rVV10 (U = 1.7 eV on Mn)", "before_relaxation": {"source": "a calculated one from the Alexandria database", "space_group": "P-31m", "cell": {"a": 10.346, "c": 6.879}, "sites": [["Tl", "6k", 0.3737, 0, 0.2831], ["Mn", "1a", 0, 0, 0], ["I", "2d", "1/3", "2/3", 0.5], ["I", "6k", 0.2411, 0, 0.7716]]}}, "notes_on_the_results": {"notes": ["Another state ties with parallel spins, which are shown by convention.", "The lowest orders that were compared lie within 1 meV per magnetic atom of each other, so in this method the crystal would order only below about 10 K, if at all, unless other pairs of spins couple more strongly.", "Through its 7 I, Tl shares faces with 3 Tl and 1 Mn, edges with 7 Tl, and corners with 6 Tl and 2 Mn. Through its 6 I, Mn shares faces with 6 Tl, and corners with 12 Tl.", "The magnetic order is undecided, since the lowest states are too close to rank with confidence.", "The gap depends on the order: in r²SCAN+U+rVV10 and on the same k-points, another state, with opposed spins and no net moment, has a gap that is 0.17 eV wider.", "Occupations of the d shells' natural orbitals, out of 1 for each spin, with U = 1.7 eV on Mn: Mn, majority 1.00 × 5 and minority 0.10 × 2, 0.02 × 3.", "The band gap is indirect, from a point near k = (0.25, 0.25, 0) to Γ. Both edges of the gap belong to the majority spin. The least direct gap within one spin lies at Γ. Here k is in the reciprocal axes of the conventional cell."]}, "run_times": {"relaxation_and_ground_state": ["The learned potential PET-OMat, first guess at the structure, which DFT may not use (15 atoms): 8 s on 4 vCPUs (AMD EPYC).", "Our DFT code, r²SCAN+U+rVV10 single point, 3 runs (15 atoms, spin-polarised): from 8 s (12 k-points, light settings) to 14 s (24 k-points) on 4 vCPUs (AMD EPYC), summing to 31 s.", "Our DFT code, r²SCAN+U+rVV10 single point, 3 runs (30 atoms, spin-polarised, light settings): from 5 s (6 k-points) to 6 s (8 k-points) on 16 vCPUs (AMD EPYC), summing to 16 s.", "Our DFT code, r²SCAN+U+rVV10 relaxation, 4 runs (spin-polarised): from 11 s (15 atoms, 81 k-points, 2 steps) to 24 s (30 atoms, 48 k-points, 2 steps) on 16 vCPUs (AMD EPYC), summing to 61 s.", "Our DFT code, r²SCAN+U+rVV10 single point with band energies, 3 runs (15 atoms, spin-polarised): from 7 s (12 k-points, bands at 11 k-points) to 14 s (96 k-points, bands at 28 k-points) on 16 vCPUs (AMD EPYC), summing to 34 s.", "Our DFT code, r²SCAN+U+rVV10+SOC single point with band energies, 2 runs (15 atoms, 12 k-points): 16 s (bands at 11 k-points) and 18 s (with a search for the band edges over many further k-points) on 16 vCPUs (AMD EPYC).", "Together these used 41 vCPU-minutes."]}}